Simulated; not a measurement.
{"formula": "BaS", "space_group": "Fm-3m", "property": "point defect", "of": {"defect": "Y on Ba's site"}, "method": {"name": "HSE06 supercell at one k-point, with the atoms held where r²SCAN+rVV10 left them after a search in PBEsol, and corrected for its size", "program": "VASP 6.6.1, with our DFT code for the band gap and the permittivities, and pydefect 0.10.1 for the correction"}, "notes": ["Charges from +1 to −1 were calculated, in a supercell of 54 atoms whose images lie 13.6 Å apart. There, at one mean-value k-point, away from Γ, VASP relaxed nine defect structures with PBEsol, and then, with r²SCAN+rVV10, the best at each charge that the defect held. A relaxation stops, often at its first step in the second functional, once it is predicted to gain under 4 meV more in the first or 8 meV in the second, and that gain is counted. One that runs out of steps may have up to 50 meV left. The size correction (after Kumagai and Oba) uses a static permittivity of 12.7.", "Only the nearest neighbours are listed, so longer bonds may be left out.", "The remaining notes are on the crystal's structure and ground state.", "The gap in r²SCAN+rVV10 is typically 20 to 30% too narrow, by our tests."], "caution": "Some of these results are doubtful; see the notes after them.", "structure": {"cell": {"a": 6.392}, "sites": [["Ba", "4a", 0, 0, 0], ["S", "4b", 0.5, 0.5, 0.5]], "relaxed_in": "r²SCAN+rVV10", "starting_structure": "a measured one from the Crystallography Open Database"}, "values": {"host_band_gap_eV": 3.12, "stable_charges": [1, 0], "transition_levels": [{"charges": "+1/0", "above_valence_band_eV": 3.08, "below_conduction_band_eV": 0.04, "kind": "shallow donor"}]}, "ground_state": {"method": "r²SCAN+rVV10", "program": "our DFT code", "energy_above_hull_meV_per_atom": 0, "magnetic_order": "none"}, "notes_on_the_results": {"notes": ["VASP then ran HSE06 on two of the defect's structures and on the perfect cell, with the atoms held. Those are the states that were stable in r²SCAN or might become so, and the hybrid hasn't tested any other charge. The valence-band top is the perfect cell's highest level, moved by r²SCAN's step from its k-point to the true top, and the gap of 3.1 eV is HSE06's by our DFT code.", "As the Fermi level rises through the gap, the defect's charge goes from +1 to 0. (+1/0) is shallow: no deeper state of its electron was found, and a hydrogen-like model with a calculated band mass of 0.42 free-electron masses binds it by roughly 0.035 eV. No negative state was found to be stable in the gap.", "Counting from the valence-band top, the study from r²SCAN+rVV10's energies, in the same gap, has (+1/0) shallow, about 0.035 eV from the conduction-band bottom by a hydrogen-like model.", "At a charge of +1, it has 6 S at 2.86 Å, where Ba had 6 S at 3.20 Å.", "In HSE06 some of the charge is in a band at a charge of 0, so that state is left out.", "At a charge of −1 the extra electrons spread widely from each of the search's usual starting structures that settled in PBEsol, whose conduction band lies too low. So three distorted starting structures were relaxed again at a k-point where that band lies 0.26 eV higher. None gave a settled structure with those electrons localised in the gap. A DX centre isn't ruled out.", "These further numbers aren't settled. A state at a charge of 0 isn't counted, since some of the charge is in a band. If it is counted, then by HSE06's own states, at +1 and 0, (+1/0) lies 0.03 eV inside the conduction band. The energy of so spread an electron depends on the cell. At its one k-point, the perfect crystal's lowest empty level lies 0.27 eV above the conduction-band bottom, and the electron gains up to 0.07 eV by exchange with itself.", "A shallow level's depth isn't the hybrid's own, since the model takes its mass and permittivity from the study in r²SCAN. HSE06 often makes so wide a gap too narrow, by a few tenths of an eV or, in the widest, by over 2 eV, so levels may lie further from one edge or both than is given, and one just inside the true gap may be missed."], "on_the_method": {"known_error": "Twenty donors' levels were 0.13 eV from measured ones on average, but the eight deeper than 0.1 eV were 0.3 off and the worst 1.2."}}, "run_times": {"this_property": ["Our DFT code, r²SCAN single point, 2 runs (2 atoms): 4 s (5×5×5 k-mesh) and 4 s (8×8×8 k-mesh) on 4 vCPUs (AMD EPYC).", "Our DFT code, r²SCAN single point with band energies, 3 runs (2 atoms, 5×5×5 k-mesh): from 3 s (bands at 6 k-points) to 5 s (bands at 47 k-points) on 4 vCPUs (AMD EPYC), summing to 12 s.", "Our DFT code, HSE06 single point with band energies (2 atoms, 5×5×5 k-mesh, bands at 2 k-points): 10 s on 16 vCPUs (Intel Xeon).", "Our DFT code, r²SCAN single point with band energies (2 atoms, 7×7×7 k-mesh, bands at 4 k-points): 4 s on 4 vCPUs (Intel Xeon).", "Our DFT code, r²SCAN DFPT Γ-point phonons, permittivity and Born charges with their ground state (2 atoms, 6×6×6 k-mesh, further k-points of its own for the field's response): 11 s on 4 vCPUs (Intel Xeon).", "pydefect, finite-size charge corrections, 9 runs: 1 to 2 s each on 4 vCPUs (AMD EPYC), summing to 12 s.", "Its runs, timed or not, include those on the perfect crystal, and the semilocal search for the defect's structures."]}}